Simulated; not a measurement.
{"formula": "FeRu2Ir", "space_group": "Pnma", "property": "orbital make-up of the electronic states", "method": {"name": "r²SCAN, with Löwdin's projections of the states", "program": "our DFT code", "known_error": "In our tests on 61 crystals, our DFT code and VASP agreed within 0.05 eV on a centre and 1 point on a share nine times in ten, but another choice of orbitals often changes a share by 10 to 60% of itself, and typically moves a centre by 0.1 eV, or by 0.3 for an early metal's d and 0.7 for a metal's p."}, "notes": ["Our DFT code projects the states on free atoms' orbitals, made orthogonal by Löwdin's method, and our own script averages over energy, so counts and shares are approximate.", "A shell's centre is the mean energy of the middle 80% of its filled states, over all its element's atoms, and its marks are the means around their 10% and 90% points. Its count includes its share of the bonds, so a formally empty shell has one too.", "Energies are from the Fermi level, and states are counted down to −12 eV. A shell may have gaps between its marks, so its centre is a mean and needn't be a level. Weight in a distant band can pull a mark far out, and the centre too.", "Densities of states are of both spins, and are converged to about 5%, except beside narrow peaks and in dips. Those at the Fermi level are averaged over about 0.1 eV, so beside a steep edge they take in its tail.", "The rest of the states lies in shells that aren't named, such as most elements' outer s, or in no orbital, as between the atoms. Most metals' empty p shells aren't projected on, so their neighbours' counts and shares take in part of that weight.", "These states are calculated without spin–orbit coupling, which would split Ir 5d.", "The remaining notes are on the crystal's structure and ground state.", "r²SCAN puts the magnetic metals Cr, Fe and Co too low in energy beside many of their compounds, so one that has been made can seem unstable, most of all where that element is among its competing phases.", "r²SCAN can give a metal moments that are too large, or that the real one lacks, and can choose the wrong order."], "values": {"filled_shells": {"Fe 3d": {"electrons_per_atom": 6.6, "centre_eV": -3.19, "lower_mark_eV": -5.4, "upper_mark_eV": -0.9}, "Ru 4d": {"electrons_per_atom": 7.2, "centre_eV": -3.25, "lower_mark_eV": -6.0, "upper_mark_eV": -0.8}, "Ir 5d": {"electrons_per_atom": 7.8, "centre_eV": -4.07, "lower_mark_eV": -6.3, "upper_mark_eV": -1.2}}, "states_at_the_fermi_level_per_eV_per_atom": 0.87, "mean_states_per_eV_per_atom_in_ranges_from_the_fermi_level": {"−1.5 to 0 eV": 0.94, "−0.3 to 0 eV": 0.88, "0 to 0.3 eV": 0.92, "0 to 1.5 eV": 1.23}, "shares_at_the_fermi_level_percent": {"Ru 4d": 52, "Ir 5d": 22, "Fe 3d": 19, "the rest": 7}, "states_at_the_fermi_level_per_eV_per_atom_of_its_element": {"Fe 3d": 0.66, "Ru 4d": 0.91, "Ir 5d": 0.76}}, "structure": {"cell": {"a": 4.666, "b": 4.277, "c": 10.66}, "sites": [["Fe", "4c", 0.0834, 0.25, 0.0635], ["Ru", "4c", 0.0897, 0.25, 0.8185], ["Ru", "4c", 0.0966, 0.25, 0.5607], ["Ir", "4c", 0.0761, 0.25, 0.3123]], "relaxed_in": "r²SCAN", "starting_structure": "a calculated one from the Alexandria database"}, "ground_state": {"method": "r²SCAN", "program": "our DFT code", "energy_above_hull_meV_per_atom": 118, "magnetic_order": "antiferromagnetic"}, "notes_on_the_results": {"notes": ["Within 1.5 eV of the Fermi level the density of states, per eV and atom and averaged over about 0.1 eV, is highest (1.83) at +1.45 eV. Within 1.5 eV of the Fermi level it is lowest (0.70) at −0.70 eV."]}, "run_times": {"this_property": ["Our DFT code, r²SCAN single point with density of states (16 atoms, 256 k-points, 1,470-point k-mesh for the density of states, spin-polarised): 7.9 min on 16 vCPUs (Intel Xeon)."]}}